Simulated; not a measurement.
{"formula": "La6Ga2Bi", "space_group": "Immm", "property": "electric field gradients and quadrupole couplings", "method": {"name": "r²SCAN", "program": "dft", "known_error": "In our tests on 74 crystals, none a known magnet or with a U, 83 quadrupole couplings lay typically 10% from the measured ones, but small ones can be far off, and in four salts with nearly degenerate d orbitals Fe's Mössbauer splittings were mostly 1.6 to 3 times too large."}, "notes": ["The gradients are for atoms at rest. Vzz is the tensor's principal value of largest size. A coupling is the size of eQVzz/h, for the isotope's tabulated quadrupole moment Q (Stone, IAEA, INDC(NDS)-0833, 2021, and for Bi arXiv:2503.19488). A site's number counts its element's sites in the structure's order. The gradients are calculated with harder PAW data than usual, which can change the gradients at elements other than Bi by about a tenth.", "Spin–orbit coupling is left out, which can move the gradients at and beside Bi. In our tests it moved some heavy elements' by next to nothing, and Bi's in Bi₂Se₃ by over half.", "The gradients are those of the magnetic state, whose order, uneven filling of the orbitals or slight distortion can give a site a gradient or an asymmetry that the structure's symmetry forbids. Where it makes a site's atoms differ, the largest is given. An NQR line leaves out the hyperfine field of that order, which would split it."], "caution": "The crystal's structure or ground state is in some doubt; see the notes after the results.", "structure": {"cell": {"a": 9.911, "b": 10.447, "c": 11.334}, "sites": [["La", "8l", 0, 0.2951, 0.238], ["La", "8m", 0.2062, 0, 0.178], ["La", "8n", 0.2836, 0.3065, 0], ["Ga", "4g", 0, 0.1276, 0], ["Ga", "4i", 0, 0, 0.3855], ["Bi", "2b", 0, 0.5, 0.5], ["Bi", "2d", 0.5, 0, 0.5]], "relaxed_in": "r²SCAN", "starting_structure": "a calculated one from the Alexandria database"}, "values": {"sites": {"La1": {"Vzz_1e21_V_per_m2": 11.4, "asymmetry": 0.14, "isotope": "139La", "quadrupole_coupling_size_MHz": 56.7, "highest_NQR_line_MHz": 12.1}, "La2": {"Vzz_1e21_V_per_m2": -10.1, "asymmetry": 0.58, "isotope": "139La", "quadrupole_coupling_size_MHz": 50.3, "highest_NQR_line_MHz": 10.4}, "La3": {"Vzz_1e21_V_per_m2": -15.7, "asymmetry": 0.17, "isotope": "139La", "quadrupole_coupling_size_MHz": 78.4, "highest_NQR_line_MHz": 16.8}, "Ga1": {"Vzz_1e21_V_per_m2": 4.12, "asymmetry": 0.06, "isotope": "69Ga", "quadrupole_coupling_size_MHz": 17.0, "highest_NQR_line_MHz": 8.52}, "Ga2": {"Vzz_1e21_V_per_m2": -0.74, "asymmetry": 0.05, "isotope": "69Ga", "quadrupole_coupling_size_MHz": 3.05, "highest_NQR_line_MHz": 1.52}, "Bi1": {"Vzz_1e21_V_per_m2": 21.3, "asymmetry": 0.28, "Vzz_axis": "along b", "isotope": "209Bi", "quadrupole_coupling_size_MHz": 218, "highest_NQR_line_MHz": 36.1}, "Bi2": {"Vzz_1e21_V_per_m2": -16.9, "asymmetry": 0.35, "Vzz_axis": "along b", "isotope": "209Bi", "quadrupole_coupling_size_MHz": 172, "highest_NQR_line_MHz": 28.5}}}, "ground_state": {"method": "r²SCAN", "program": "dft", "energy_above_hull_meV_per_atom": 66, "magnetic_order": "ferromagnetic", "kind_of_order_is_decided_in_this_method": false}, "notes_on_the_results": {"notes": ["By Löwdin's projections, Bi1's p orbital along the axis of Vzz holds 1.22 electrons, and the two across it 1.26 each on average; Bi2's p orbital along the axis of Vzz holds 1.21 electrons, and the two across it 1.24 each on average. These counts move charge from anions to cations, so they compare only between sites with like neighbours, and to about 0.03 electron. In our tests an imbalance of under 0.2 electron followed the gradient poorly.", "At La1, La2, La3, Ga1 and Ga2, a coarser mesh of k-points may change the gradient by up to a quarter, or by 0.04 × 10²¹ V/m² where it is small.", "The remaining notes are on the crystal's structure and ground state.", "The magnetic order is undecided, since the lowest states are too close to rank with confidence. DFT often gives a metal weak moments that the real one lacks, so this one's may not be real."]}, "run_times": {"this_property": ["r²SCAN single point with electric field gradients, 2 runs (18 atoms, spin-polarised, 800 eV cutoff): 4.9 min (192 k-points) and 17 min (7×7×7 k-mesh) on 16 vCPUs (Intel Xeon).", "r²SCAN single point (18 atoms, 192 k-points, spin-polarised): 1.7 min on 16 vCPUs (AMD EPYC).", "Together these used 6.3 vCPU-hours."]}}